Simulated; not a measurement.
{"formula": "KIn(C2O4)2·4H2O", "space_group": "I4_1/a", "property": "spin–orbit splittings at the band edges", "method": {"name": "r²SCAN with spin–orbit coupling", "program": "dft", "known_error": "In our tests on 11 semiconductors with no atom heavier than tellurium, r²SCAN's split-off energies were typically 5% under the measured ones (in Carrier and Wei, arXiv:cond-mat/0403409), while its gaps are usually too narrow, and its spin splittings have had only one test against measurement (Sakano et al., arXiv:1205.3005)."}, "notes": ["The bands, and so the gap, were made self-consistent with spin–orbit coupling, with no atom moved.", "The crystal has an inversion, which with time reversal keeps every level twofold, so no band's spins are split.", "Coordinates of k are in the reciprocal axes of the conventional cell.", "The remaining notes are on the crystal's structure and ground state.", "The gap in r²SCAN+rVV10 is typically 20 to 30% too narrow, by our tests."], "values": {"r²SCAN_gap_without_the_coupling_eV": 4.12, "r²SCAN_gap_with_the_coupling_eV": 4.12, "valence_top_at": "zone-boundary point k = (0.5, 0, 0.5)", "conduction_bottom_at": "zone-boundary point k = (1, 0, 0)", "valence_spin_splitting_meV": 0, "valence_spin_splitting_coefficient_α_eV_Å": 0, "conduction_spin_splitting_meV": 0, "conduction_spin_splitting_coefficient_α_eV_Å": 0}, "structure": {"origin_choice": 2, "cell": {"a": 11.044, "c": 8.723}, "sites": [["K", "4a", 0, 0.25, 0.125], ["In", "4b", 0, 0.25, 0.625], ["H", "16f", 0.0906, 0.011, 0.8646], ["H", "16f", 0.17, 0.5006, 0.988], ["C", "16f", 0.0028, 0.4768, 0.4174], ["O", "16f", 0.0008, 0.0554, 0.6878], ["O", "16f", 0.0095, 0.3654, 0.3997], ["O", "16f", 0.148, 0.4587, 0.0832]], "relaxed_in": "r²SCAN+rVV10", "starting_structure": "a measured one from the Crystallography Open Database"}, "ground_state": {"method": "r²SCAN+rVV10", "program": "dft", "energy_above_hull_meV_per_atom": 38, "magnetic_order": "none"}, "notes_on_the_results": {"notes": ["Without the coupling, neither edge is a threefold level that lies clear of the other bands, so no split-off energy is given."]}, "run_times": {"this_property": ["r²SCAN single point (52 atoms, 3×3×3 k-mesh): 15 s on 4 vCPUs (AMD EPYC).", "r²SCAN single point (52 atoms, 96 k-points): 12 s on 16 vCPUs (AMD EPYC).", "r²SCAN single point with band energies, 2 runs (52 atoms, 3×3×3 k-mesh): 14 s (bands at 42 k-points) and 71 s (bands at 27 k-points) on 16 vCPUs (AMD EPYC).", "r²SCAN+SOC single point with band energies (52 atoms, 3×3×3 k-mesh, with a search for the band edges over many further k-points): 76 s on 16 vCPUs (AMD EPYC).", "Together these used 47 vCPU-minutes."]}}